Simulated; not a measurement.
{"formula": "Er2Ge2O7", "space_group": "P4_12_12", "property": "point defect", "of": {"defect": "Er on Ge's site"}, "method": {"name": "DD-RSH-CAM supercell at one k-point, with the atoms held where r²SCAN left them after a search in PBEsol, and corrected for its size, with the 4f electrons of Er held in the core, as many as Er³⁺ has", "program": "VASP 6.6.1, with our DFT code for the band gap and the permittivities, and pydefect 0.10.1 for the correction", "known_error": "This sort of defect wasn't checked systematically, but donors' levels deeper than 0.1 eV were 0.4 eV from measured ones on average, and anion vacancies' 0.2 eV; any level at which the 4f shell of Er gains or loses an electron is missing, and so is any charge that needs one."}, "notes": ["Charges from +1 to −1 were calculated, in a supercell of 88 atoms whose images lie 9.6 Å apart. There, at one mean-value k-point, away from Γ, VASP relaxed twelve defect structures with PBEsol, and then, with r²SCAN, the best at each charge that the defect held. A relaxation stops, often at its first step in the second functional, once it is predicted to gain under 4 meV more in the first or 8 meV in the second, and that gain is counted. One that runs out of steps may have up to 50 meV left. The size correction (after Kumagai and Oba) uses a static permittivity of 10.1 to 11.7 by axis.", "Only the nearest neighbours are listed, so longer bonds may be left out.", "In our tests on nine oxides of Zn, Cd or main-group metals, DD-RSH-CAM's gap was always wider than the measured one, by 0.7 eV on average. So this gap may be too wide, and levels may lie nearer one edge or both than is given.", "The remaining notes are on the crystal's structure and ground state.", "A real form can lie above another if it is made at high pressure or temperature. DFT can also misrank two forms, as r²SCAN puts rutile above anatase, and hcp Co above bcc.", "Er is calculated as trivalent, with its 4f electrons held in the core, so their moment and levels are left out. Its PAW file is pslibrary's, regenerated with an added f projector that was set by agreement with VASP.", "The gap in r²SCAN is usually too narrow, but the 4f levels that are left out, above all Pr's and Tb's, can really lie inside a wide gap, and make the real one narrower still."], "caution": "Some of these results are doubtful; see the notes after them.", "structure": {"cell": {"a": 6.754, "c": 12.304}, "sites": [["Er", "8b", 0.1265, 0.3546, 0.1145], ["Ge", "8b", 0.1005, 0.151, 0.6315], ["O", "4a", 0.8041, 0.8041, 0], ["O", "8b", 0.0342, 0.0778, 0.872], ["O", "8b", 0.0645, 0.6623, 0.179], ["O", "8b", 0.1432, 0.3192, 0.2942]], "relaxed_in": "r²SCAN", "starting_structure": "a measured one from the Crystallography Open Database"}, "values": {"host_band_gap_eV": 7.56, "stable_charges": [0, -1], "further_charges_may_be_stable": true, "transition_levels": [{"charges": "0/-1", "above_valence_band_eV": 2.85, "below_conduction_band_eV": 4.71}]}, "ground_state": {"method": "r²SCAN", "program": "our DFT code", "energy_above_hull_meV_per_atom": 16, "magnetic_order_without_4f_moments": "none"}, "notes_on_the_results": {"notes": ["VASP then ran DD-RSH-CAM on three of the defect's structures and on the perfect cell, with the atoms held. Those are the states that were stable in r²SCAN or might become so, and the hybrid hasn't tested any other charge. The valence-band top is the perfect cell's highest level, moved by r²SCAN's step from its k-point to the true top, and the gap of 7.6 eV is DD-RSH-CAM's by our DFT code. The 4f electrons of Er are held in the core, so any band edge, level or trapping that they would bring is left out. DD-RSH-CAM's share of exact exchange falls from 100% at short range to 29% at long range, which is the inverse of the crystal's electronic permittivity, and is half way between at 0.3 Å.", "As the Fermi level rises through the gap, the defect's charge goes from 0 to −1. (0/−1) lies 2.85 eV above the valence-band top and 4.71 eV below the conduction-band bottom. No positive state was found to be stable in the gap (but no starting structure put a second hole into the first one's distortion).", "Counting from the valence-band top, the study from r²SCAN's energies, in HSE06's gap of 5.8 eV, has (0/−1) at 2.16 eV. That puts (0/−1) 3.62 eV below HSE06's conduction-band bottom. That study's energy at a charge of 0 isn't plain r²SCAN's, whose self-interaction tends to spread a carrier. The trapped hole's energy is taken from its orbital, as calculated in the same structure without that carrier.", "At a charge of −1, it has 4 O at 2.09 to 2.12 Å, where Ge had 4 O at 1.74 to 1.78 Å, and lies 0.3 Å off the site. At a charge of 0, with one unpaired electron and 81% of the atoms' spin on two O, it has 5 O at 2.06 to 2.49 Å, where Ge had 4 O at 1.74 to 1.78 Å, and lies 0.5 Å off the site, and one O atom has moved 0.9 Å away from the defect's site.", "At a charge of 0, DD-RSH-CAM leaves a force of 1.4 eV/Å, net of any in the perfect cell, on an atom, so that state might gain up to some tenths of an eV by relaxing. With self-interaction taken out, the study in r²SCAN traps a hole 2.16 eV from the valence-band top, at a charge of 0. Methods can differ by half an eV or more on such a carrier, even on one structure.", "At a charge of +1, r²SCAN's own state would be stable. It is left out, since this method can't put a further hole's energy on the same footing as the trapped first one's, so the defect may well turn positive.", "The remaining notes are on the crystal's structure and ground state.", "The crystal lies 16 meV per atom above another structure of this formula, one built by analogy with a form of Ho₂Ge₂O₇, in space group Fd-3m."]}, "run_times": {"this_property": ["Our DFT code, r²SCAN DFPT permittivity and Born charges with their ground state (44 atoms, 16 k-points, 72-point k-mesh for the field's response in a reduced basis): 13 min on 16 vCPUs (Intel Xeon).", "Our DFT code, RPA@r²SCAN dielectric matrix at one q-point with its ground state (44 atoms, 2 k-points, 2,341 empty bands, 100 eV screening cutoff): 3.9 min on 16 vCPUs (Intel Xeon).", "Our DFT code, DD-RSH-CAM single point (44 atoms, 8 k-points): 2.9 min on 16 vCPUs (Intel Xeon).", "Our DFT code, r²SCAN single point (44 atoms, 16 k-points): 27 s on 4 vCPUs (Intel Xeon).", "Our DFT code, HSE06 single point (44 atoms, 8 k-points): 1.7 min on 16 vCPUs (Intel Xeon).", "Our DFT code, r²SCAN single point with band energies (44 atoms, 75 k-points, bands at 4 k-points): 20 s on 16 vCPUs (Intel Xeon).", "Our DFT code, r²SCAN DFPT Γ-point phonons, permittivity and Born charges with their ground state (44 atoms, 16 k-points, 72-point k-mesh for the field's response in a reduced basis): 38 min on 16 vCPUs (Intel Xeon).", "pydefect, finite-size charge corrections, 25 runs: 2 to 4 s each on 4 vCPUs (AMD EPYC), summing to 63 s.", "Its runs, timed or not, include those on the perfect crystal, and the semilocal search for the defect's structures."]}}